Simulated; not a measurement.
{"formula": "HfMnB4", "space_group": "Pbam", "property": "electric field gradients and quadrupole couplings", "method": {"name": "r²SCAN", "program": "dft", "known_error": "In our tests on 74 crystals, none a known magnet or with a U, 83 quadrupole couplings lay typically 10% from the measured ones, but small ones can be far off, and in four salts with nearly degenerate d orbitals Fe's Mössbauer splittings were mostly 1.6 to 3 times too large."}, "notes": ["The gradients are for atoms at rest. Vzz is the tensor's principal value of largest size. A coupling is the size of eQVzz/h, for the isotope's tabulated quadrupole moment Q (Stone, IAEA, INDC(NDS)-0833, 2021). A site's number counts its element's sites in the structure's order.", "Spin–orbit coupling is left out, which can move the gradients at and beside Hf. In our tests it moved some heavy elements' by next to nothing, and Bi's in Bi₂Se₃ by over half.", "The gradients are those of the magnetic state, whose order, uneven filling of the orbitals or slight distortion can give a site a gradient or an asymmetry that the structure's symmetry forbids. Where it makes a site's atoms differ, the largest is given. An NQR line leaves out the hyperfine field of that order, which would split it.", "The remaining notes are on the crystal's structure and ground state.", "r²SCAN can give a metal moments that are too large, or that the real one lacks, and can choose the wrong order."], "caution": "Some of these results are doubtful; see the notes after them.", "structure": {"cell": {"a": 5.769, "b": 11.157, "c": 3.264}, "sites": [["Hf", "4g", 0.129, 0.1491, 0], ["Mn", "4g", 0.1319, 0.4122, 0], ["B", "4h", 0.0231, 0.6939, 0.5], ["B", "4h", 0.1151, 0.548, 0.5], ["B", "4h", 0.1339, 0.9677, 0.5], ["B", "4h", 0.2095, 0.8134, 0.5]], "relaxed_in": "r²SCAN", "starting_structure": "a calculated one from the Open Quantum Materials Database"}, "values": {"sites": {"Hf": {"Vzz_1e21_V_per_m2": -7.42, "asymmetry": 0.25, "isotope": "177Hf", "quadrupole_coupling_size_MHz": 605, "highest_NQR_line_MHz": 129}, "Mn": {"Vzz_1e21_V_per_m2": -3.11, "asymmetry": 0.37, "isotope": "55Mn", "quadrupole_coupling_size_MHz": 24.8, "highest_NQR_line_MHz": 7.26}, "B1": {"Vzz_1e21_V_per_m2": -0.72, "asymmetry": 0.3, "Vzz_axis": "at 18° to its shortest bond (to B)", "isotope": "11B", "quadrupole_coupling_size_MHz": 0.703, "highest_NQR_line_MHz": 0.357}, "B2": {"Vzz_1e21_V_per_m2": 0.51, "asymmetry": 0.48, "Vzz_axis": "along c", "isotope": "11B", "quadrupole_coupling_size_MHz": 0.5, "highest_NQR_line_MHz": 0.259}, "B3": {"Vzz_1e21_V_per_m2": -0.67, "asymmetry": 0.68, "Vzz_axis": "at 17° to its shortest bond (to B)", "isotope": "11B", "quadrupole_coupling_size_MHz": 0.656, "highest_NQR_line_MHz": 0.352}, "B4": {"Vzz_1e21_V_per_m2": -0.71, "asymmetry": 0.18, "Vzz_axis": "towards a neighbouring B", "isotope": "11B", "quadrupole_coupling_size_MHz": 0.693, "highest_NQR_line_MHz": 0.349}}}, "ground_state": {"method": "r²SCAN", "program": "dft", "energy_above_hull_meV_per_atom": 35, "magnetic_order": "antiferromagnetic"}, "notes_on_the_results": {"notes": ["By Löwdin's projections, B1's p orbital along the axis of Vzz holds 0.90 electrons, and the two across it 0.88 each on average; B3's p orbital along the axis of Vzz holds 0.90 electrons, and the two across it 0.88 each on average; B4's p orbital along the axis of Vzz holds 0.89 electrons, and the two across it 0.88 each on average. These counts move charge from anions to cations, so they compare only between sites with like neighbours, and to about 0.03 electron. In our tests an imbalance of under 0.2 electron followed the gradient poorly.", "At Hf and Mn, a coarser mesh of k-points may change the gradient by up to a quarter, or by 0.04 × 10²¹ V/m² where it is small.", "The remaining notes are on the crystal's structure and ground state.", "Against the structure on which the magnetic orders were first compared, the lowest one's relaxation strains the crystal by up to 1.2%."]}, "run_times": {"this_property": ["r²SCAN single point with electric field gradients, 2 runs (48 atoms, spin-polarised): 69 s (144 k-points) and 91 s (252 k-points) on 16 vCPUs (Intel Xeon).", "r²SCAN single point (48 atoms, 320 k-points, spin-polarised): 83 s on 16 vCPUs (AMD EPYC).", "Together these used 65 vCPU-minutes."]}}